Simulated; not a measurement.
{"formula": "BaIr2PdGa4", "space_group": "R-3m", "property": "Mössbauer parameters", "of": {"nucleus": "193Ir"}, "method": {"name": "r²SCAN", "program": "dft", "known_error": "These runs use's own PAW data, which differ from the ground state's."}, "notes": ["Spin–orbit coupling is left out, which can move the gradients at and beside Ir. In our tests it moved some heavy elements' by next to nothing, and Bi's in Bi₂Se₃ by over half."], "values": {"sites": {"Ir": {"isomer_shift_mm_per_s": 0.03, "quadrupole_splitting_mm_per_s": 0.31, "Vzz_1e21_V_per_m2": 2.02, "asymmetry": 0, "Vzz_axis": "along c (towards a neighbouring Ga)"}}}, "structure": {"cell": {"a": 4.268, "c": 28.902}, "sites": [["Ba", "3a", 0, 0, 0], ["Ir", "6c", 0, 0, 0.2247], ["Pd", "3b", 0, 0, 0.5], ["Ga", "6c", 0, 0, 0.1326], ["Ga", "6c", 0, 0, 0.4108]], "relaxed_in": "r²SCAN", "starting_structure": "a calculated one from the Alexandria database"}, "ground_state": {"method": "r²SCAN", "program": "dft", "energy_above_hull_meV_per_atom": 82, "magnetic_order": "none"}, "notes_on_the_results": {"notes": ["The parameters are for atoms at rest. Velocities are for the γ ray of 73 keV. The splitting has the sign of eQVzz, for the ground level's tabulated quadrupole moment Q of +751 mb (Stone, IAEA, INDC(NDS)-0833, 2021).", "At Ir, a coarser mesh of k-points changes the quadrupole splitting by 0.02 mm/s.", "By Löwdin's projections in the DFT code, Ir's d orbitals hold 8.15 electrons, and dxy + dx²−y² − (dxz + dyz)/2 − dz² is −0.05, with z along the axis of Vzz. These counts move charge from anions to cations, so they compare only between sites with like neighbours, and to about 0.03 electron. A positive imbalance makes Vzz more positive, but uneven p orbitals, which aren't counted, often outweigh it.", "The isomer shift is against Ir metal, from the density at the nucleus by a straight line that is fitted to the measured shifts of 7 sites. So few sites make the known error itself unsure, and five of them are complex ions, which we calculated in salts of our own choice."]}, "run_times": {"this_property": ["r²SCAN single point with electric field gradients (8 atoms, 3,200 k-points): 1.7 min on 4 vCPUs (Intel Xeon).", "r²SCAN single point with electric field gradients on a coarser k-mesh as a check (8 atoms, 1,350 k-points): 37 s on 4 vCPUs (Intel Xeon).", "r²SCAN single point (8 atoms, 722 k-points): 19 s on 4 vCPUs (AMD EPYC).", "Together these used 11 vCPU-minutes."]}}